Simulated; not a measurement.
{"formula": "Sc4Pd5Cu", "space_group": "P4/mmm", "property": "optical response and colour of a metal", "method": {"name": "r²SCAN", "program": "dft", "known_error": "In our tests on 21 metals, its reflectance near 633 nm missed the measured one by 4 percentage points in the median, but by 19 to 28 in copper, TiN and AuAl₂, and in an earlier test by 38 in VN."}, "notes": ["The spectrum is that of independent particles, without local fields or spin–orbit coupling. The free electrons' damping isn't calculated, but taken as 0.1 eV. The transitions between bands are smeared by 0.1 eV, and their lifetimes, which would smooth peaks and dips, are left out.", "A reflectance is a flat surface's at normal incidence, and the colour is that of its mirror reflection in daylight. They and ε are means over polarisations. The film is free-standing and has that mean ε, and the sunlight is AM1.5G. The sphere is far smaller than the wavelength, and a value for a range is a mean over photon energy. The dip is the lowest clear local minimum from 390 to 750 nm, and its place is only rough.", "The lowest plasmon is taken as the first energy at which ε₁ rises through zero with an ε₂ under 2, or under 5 if that zero is sharp. The strongest peak of energy loss can lie far higher. Over 8 eV ε₁ often grazes zero, so the plasmon can be many eV wide, and another zero could have counted. Its energy hasn't been tested against measurement."], "structure": {"cell": {"a": 3.295, "c": 15.532}, "sites": [["Sc", "2g", 0, 0, 0.1064], ["Sc", "2g", 0, 0, 0.3186], ["Pd", "1c", 0.5, 0.5, 0], ["Pd", "2h", 0.5, 0.5, 0.2112], ["Pd", "2h", 0.5, 0.5, 0.4123], ["Cu", "1b", 0, 0, 0.5]], "relaxed_in": "r²SCAN", "starting_structure": "a calculated one from the Alexandria database"}, "values": {"unscreened_plasma_energy_of_free_electrons_eV": 5.49, "least_unscreened_plasma_energy_over_polarisations_eV": 5.37, "polarisation_of_plasmon_and_onset": "none, as they are those of the mean ε", "lowest_plasmon_eV": 10.59, "interband_onset_eV": null, "reflectance_percent": {"450 nm": 35, "550 nm": 40, "633 nm": 50, "650 nm": 52}, "permittivity_at_633_nm": {"ε1": -3.4, "ε2": 9.3}, "dip_in_reflectance": {"wavelength_nm": 390, "reflectance_percent": 28}, "interband_ε2": {"0.5 eV": 47, "0.75 eV": 25, "1 eV": 19, "1.25 eV": 12, "1.5 eV": 9.4, "2 eV": 8.7, "3 eV": 6.6, "5 eV": 12}, "plasmonic_quality_−ε1/ε2_at_633_nm": 0.36, "colour_CIELAB": {"L*": 71, "a*": 4, "b*": 9, "C*": 10}, "sunlight_absorbed_by_an_opaque_piece_percent": 40, "daylight_through_a_10_nm_film_percent": 45, "width_of_hyperbolic_range_eV": 0.0, "absorption_of_a_small_sphere_in_water_um2_per_um3": {"400 to 700 nm": 26, "700 to 1350 nm": 7.9}, "mean_interband_ε2_from_800_to_2500_nm": 20}, "ground_state": {"method": "r²SCAN", "program": "dft", "energy_above_hull_meV_per_atom": 37, "magnetic_order": "none"}, "notes_on_the_results": {"notes": ["The free electrons' plasma energy is 5.49 eV (5.6 across c and 5.4 along c). The mean ε₁ first rises through zero at 2.29 eV, but with an ε₂ of 8.3 that is too damped to count as a plasmon. The lowest zero that is sharp, or has little loss, is the plasmon at 10.59 eV.", "Up to 8 eV, the mean ε₂ of the transitions between bands has a local peak of 14 at 4.6 eV. It is already over 1 at 0.3 eV, the lowest energy that is looked at, so no onset is given. A clear window, in which it stays under 1 just above the plasmon, is looked for only where the plasmon lies under 5 eV.", "Between 0.5 and 5 eV, a small sphere of it in water absorbs with its most prominent peak at 2.96 eV, where its cross-section for each volume is 29 μm² per μm³ and ε is 1.2 + 6.9i for the polarisation that absorbs most. By 5 eV that cross-section has risen further, to 43. The sphere's plasmon needs ε₁ near −3.5 and a small ε₂.", "From 4.60 eV to 4.76 eV, ε₁ is negative for one polarisation and positive for another, and that is the widest of several such stretches. But to count as hyperbolic it has to be larger in size than ε₂ in both, and no such range is 0.05 eV wide. Within that stretch it comes nearest at 4.71 eV, where ε is 0.63 + 14i across c and −0.60 + 13i along c."]}, "run_times": {"this_property": ["r²SCAN single point with independent-particle optics (10 atoms, 507 k-points, 176 bands, k·p interpolation between the k-points): 2.5 min on 4 vCPUs (AMD EPYC)."]}}